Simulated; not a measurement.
{"formula": "Ca3PbH2", "space_group": "Cmcm", "property": "lattice thermal conductivity", "of": {"temperature_K": 300}, "method": {"name": "the phonons' Boltzmann equation with three-phonon, four-phonon and isotope scattering, and wave-like tunnelling between branches, on forces from r²SCAN", "program": "The DFT code, phono3py 4.13 and FourPhonon 1.3, with our own scripts for the force constants", "known_error": "In our test of r²SCAN near 300 K on 44 crystals that are bonded in three dimensions, it lay typically 13% above single crystals' measured values and 50% above polycrystals', and one in ten was off by a factor of 2. None of those was a metal or a magnet, or held hydrogen."}, "notes": ["The conductivity is a mean over directions, for the perfect lattice as it is at 0 K, whether or not that survives to this temperature.", "The force constants were fitted to the forces in 118 randomly displaced supercells, with Born charges found by perturbation theory with r²SCAN.", "The strongest bonds set the cubic forces' share, which says little of a loosely held atom.", "The carriers' medians are weighted by the heat that each mode carries, and that of the free path needn't be the product of the other two. These medians follow whichever modes still carry the heat, so more scattering can raise them.", "Branches are counted from the lowest at each wavevector.", "The phonons' mesh has 770 wavevectors, and a listed mode's share of the heat is that of all its equivalent wavevectors together. The modes nearest Γ also stand for the longer waves that the mesh misses, so their shares, and those of the lowest frequencies, depend on the mesh.", "Tunnelling between branches is in the conductivity, and is left out of the shares of the heat and of the medians.", "Hydrogen's zero-point motion is large, and its effect on the force constants is left out. In our test, r²SCAN gave LiH 1.5 times its measured conductivity, and NaH 3 times a pressed pellet's.", "An element's sites are numbered in the order in which the structure lists them.", "Wavevectors q are in the reciprocal axes of the conventional cell. After ≡ comes the shortest equivalent one.", "The vibrations are calculated without spin–orbit coupling, which can shift them with such heavy atoms.", "The remaining notes are on the crystal's structure and ground state.", "The ground state's two gaps alone don't show whether spin–orbit coupling has inverted the bands.", "Without spin–orbit coupling, the gap in r²SCAN of a compound of Pb, Bi or Po can be far wider than the real one, as it is in PbTe and Bi₂Te₃.", "With spin–orbit coupling a gap in r²SCAN is usually too narrow, unless the bands are inverted, so it needn't be nearer the real one than the gap without."], "structure": {"cell": {"a": 8.887, "b": 11.415, "c": 5.265}, "sites": [["Ca", "4c", 0, 0.1084, 0.25], ["Ca", "8g", 0.2033, 0.3893, 0.25], ["Pb", "4c", 0, 0.6929, 0.25], ["H", "8e", 0.1515, 0, 0]], "relaxed_in": "r²SCAN", "starting_structure": "a measured one from the Crystallography Open Database"}, "values": {"conductivity_W_per_m_K": 2.2, "conductivity_by_axis_W_per_m_K": {"a": 1.9, "b": 1.8, "c": 3.0}, "isotopically_pure_conductivity_W_per_m_K": 2.2, "conductivity_in_100_nm_grains_W_per_m_K": 1.5, "conductivity_by_axis_within_one_100_nm_grain_W_per_m_K": {"a": 1.4, "b": 1.1, "c": 2.0}, "frequency_below_which_heat_is_carried_in_100_nm_grains_cm-1": {"50%": 51, "90%": 208}, "percent_of_heat_by_the_lowest_three_branches_in_100_nm_grains": 50, "lattice_thermal_diffusivity_mm2_per_s": 1.7, "isochoric_heat_capacity_MJ_per_m3_K": 1.32, "heat_carriers": {"median_free_path_nm": 35, "median_speed_km_per_s": 2.1, "median_lifetime_ps": 17, "percent_of_heat_capacity_that_carries_half_the_heat": 0.71}, "frequency_below_which_heat_is_carried_cm-1": {"50%": 35, "90%": 181}, "percent_of_heat_by_frequency_cm-1": {"0 to 25": 30, "25 to 50": 35, "50 to 75": 7, "75 to 100": 3, "100 to 125": 4, "125 to 150": 4, "150 to 175": 5, "175 to 200": 3, "200 to 225": 3, "over 225": 4}, "percent_of_heat_by_branch": {"1": 20, "2": 21, "3": 25, "4": 2, "5": 3, "6": 1, "7 to 36": 28}, "modes_that_carry_the_most_heat": [{"branch": 3, "at": "q = (0, 1/5, 0)", "equivalent_wavevectors": 2, "frequency_cm-1": 21, "speed_km_per_s": 3.4, "lifetime_ps": 120, "percent_of_heat": 5.4}, {"branch": 3, "at": "q = (0, 0, 1/11)", "equivalent_wavevectors": 2, "frequency_cm-1": 25, "speed_km_per_s": 4.2, "lifetime_ps": 75, "percent_of_heat": 5.0}, {"branch": 1, "at": "q = (1/7, 1/5, 0)", "equivalent_wavevectors": 4, "frequency_cm-1": 17, "speed_km_per_s": 2.1, "lifetime_ps": 100, "percent_of_heat": 2.8}, {"branch": 1, "at": "q = (0, 1/5, 1/11)", "equivalent_wavevectors": 4, "frequency_cm-1": 19, "speed_km_per_s": 2.1, "lifetime_ps": 88, "percent_of_heat": 2.5}, {"branch": 3, "at": "q = (1/7, 0, 1/11)", "equivalent_wavevectors": 4, "frequency_cm-1": 35, "speed_km_per_s": 4.0, "lifetime_ps": 26, "percent_of_heat": 2.5}, {"branch": 3, "at": "q = (1/7, 0, 0)", "equivalent_wavevectors": 2, "frequency_cm-1": 20, "speed_km_per_s": 3.5, "lifetime_ps": 59, "percent_of_heat": 2.4}, {"branch": 3, "at": "q = (0, 1/5, 1/11)", "equivalent_wavevectors": 4, "frequency_cm-1": 34, "speed_km_per_s": 3.8, "lifetime_ps": 26, "percent_of_heat": 2.4}, {"branch": 3, "at": "q = (1/7, 1/5, 1/11)", "equivalent_wavevectors": 8, "frequency_cm-1": 40, "speed_km_per_s": 3.4, "lifetime_ps": 18, "percent_of_heat": 2.3}], "heat_capacity_weighted_anharmonic_linewidth_percent_of_frequency": 2.5, "cubic_forces_at_classical_thermal_displacements_percent_of_harmonic": 20, "four_phonon_percent_of_heat_carrying_phonons_scattering": 9, "tunnelling_percent_of_conductivity": 7}, "ground_state": {"method": "r²SCAN", "program": "dft", "energy_above_hull_meV_per_atom": 0, "magnetic_order": "none"}, "notes_on_the_results": {"notes": ["The conductivity would be 10% higher without four-phonon scattering, and unchanged in the relaxation-time approximation.", "Our own correction for the longest sound waves, which phono3py's mesh samples poorly, gives 15% of the conductivity.", "The grains' walls are taken to scatter every phonon. The conductivity in grains includes 0.16 W/(m K) of tunnelling, which was calculated again with the walls' scattering added to the modes' widths. The values by axis within one grain include tunnelling.", "Tunnelling isn't calculated again for the mean values without four-phonon scattering and with one isotope of each element, but is held at 0.15 W/(m K).", "By the fitted force constants, the lowest optical mode at Γ is 46 cm⁻¹, with 52% of its kinetic energy on Pb and 47% on Ca (34% on Ca2 and 13% on Ca1); and the lowest mode of the waves that double the cell, at the zone-boundary point q = (1, 0, 0) ≡ (0, 1, 0), is 17 cm⁻¹, with 52% of its kinetic energy on Pb and 48% on Ca (48% on Ca2). Under 40 cm⁻¹ the fit can be off by tens of cm⁻¹, and can hide a weak instability. A mode can be low because its atoms are heavy, so these shares needn't show which atom is held most loosely.", "A separate calculation of its harmonic spectrum, by frozen waves, found no imaginary mode at its own wavevectors."]}, "run_times": {"this_property": ["Drawing of randomly displaced supercells: 1 s on 4 vCPUs (AMD EPYC).", "r²SCAN single point, 122 runs: from 14 s (36 atoms, 18 k-points) to 54 s (60 atoms, 36 k-points) on 16 vCPUs (AMD EPYC), summing to 56 min.", "r²SCAN DFPT permittivity and Born charges with their ground state (12 atoms, 175 k-points, further k-points of its own for the field's response): 60 s on 16 vCPUs (AMD EPYC).", "phono3py and FourPhonon, phonon Boltzmann transport with three-phonon scattering and randomly sampled four-phonon processes, after a fit of force constants to given forces (12 atoms, 770 three-phonon q-points): 3.4 min on 16 vCPUs (AMD EPYC).", "Together these used 16 vCPU-hours."]}}